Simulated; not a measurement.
{"formula": "Tl3NpGe2Se6", "space_group": "C2/m", "property": "band gap", "method": {"name": "HSE06, without phonons or spin–orbit coupling", "program": "dft", "known_error": "In our tests HSE06 left no gap in two magnets that are measured to have one of about 1 eV or more."}, "notes": ["The calculation keeps the crystal's symmetry, so it could miss a gap that needs orbitals or charges to order, or atoms to pair.", "The remaining notes are on the crystal's structure and ground state.", "A partly filled 5f shell has several states in r²SCAN, and a calculation can end in one that is up to 0.1 eV per atom above the lowest, with another gap and another ranking of the magnetic orders.", "The ground state's moments on neptunium are the spins alone, without the orbital moments that spin–orbit coupling brings. The real moments on neptunium, and their order, may be quite different, or they may vanish.", "r²SCAN+rVV10 can give a metal moments that are too large, or that the real one lacks, and can choose the wrong order."], "caution": "Some of these results are doubtful; see the notes after them.", "values": {"band_gap_eV": 0.0}, "structure": {"cell": {"a": 7.046, "b": 12.184, "c": 7.883, "beta": 107.1}, "sites": [["Tl", "2a", 0, 0, 0], ["Tl", "4g", 0, 0.3337, 0], ["Np", "2d", 0, 0.5, 0.5], ["Ge", "4h", 0, 0.1664, 0.5], ["Se", "4i", 0.229, 0, 0.6984], ["Se", "8j", 0.2341, 0.332, 0.6989]], "relaxed_in": "r²SCAN+rVV10", "starting_structure": "a calculated one from the Alexandria database"}, "ground_state": {"method": "r²SCAN+rVV10", "program": "dft", "energy_above_hull_meV_per_atom": 82, "band_gap_eV": 0.0, "band_gap_with_spin_orbit_eV": 0.0, "magnetic_order": "antiferromagnetic", "kind_of_order_is_decided_in_this_method": false}, "notes_on_the_results": {"notes": ["HSE06's state is the lower of two that were found with the d or f orbitals filled differently, by 16 meV per atom.", "The remaining notes are on the crystal's structure and ground state.", "The magnetic order is undecided, since the lowest states are too close to rank with confidence.", "The ground state's Fermi level lies about 0.3 eV below a gap of about 0.7 eV, with 2 holes between them for every 24 atoms. r²SCAN puts the filled 5f levels of neptunium too high and the empty ones too low, which can close a gap."]}, "run_times": {"this_property": ["HSE06 single point with band energies, 2 runs (24 atoms, 24 k-points, bands at 12 k-points, spin-polarised): 98 min to 1.7 h each on 32 vCPUs.", "PBEsol+U single point, 3 runs (24 atoms, 4 k-points, spin-polarised): 10 to 76 s each on 4 vCPUs, summing to 1.8 min.", "PBEsol+U single point, 2 runs (24 atoms, 4 k-points, spin-polarised): 1.8 to 1.9 min each on 16 vCPUs (Intel Xeon).", "PBEsol+U search for the lowest filling of the orbitals (24 atoms, 4 k-points, spin-polarised, light settings): 33 s on 4 vCPUs (AMD EPYC).", "HSE06 single point with band energies, with its SCF unconverged (24 atoms, 24 k-points, bands at 12 k-points, spin-polarised): 3.1 min on 32 vCPUs (AMD EPYC).", "Together these used 110 vCPU-hours."]}}